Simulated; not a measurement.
{"subject": "a clean grain boundary", "material": "Ta (bcc)", "boundary": "Σ25 (534)[11-2] symmetric tilt boundary", "method": "Plane-wave PAW DFT in our DFT code, at 0 K, without vibrations or spin–orbit coupling. The cell is a periodic bicrystal of 52 atoms, with two equivalent boundaries about 12 Å apart. r²SCAN relaxed its atoms (to 0.01 eV/Å, from a shaken start in place of the program's test for saddles) and its third vector, with the other two held at r²SCAN's bulk lattice. The boundary's energy is the bicrystal's excess over the perfect crystal, on the same k-points in the plane. The work of separation is the energy to part one boundary into two faces in the same repeat, so it has no plastic work and no larger reconstruction. The faces are as the cut leaves them, and may keep part of the boundary. r²SCAN relaxed the faces on a coarser mesh, and their energy is on the bicrystal's. The values in PBEsol and RPBE are single points on r²SCAN's structures, scaled evenly to each method's own bulk volume. The bicrystal's mesh has 84 k-points, a Gaussian smearing of 0.15 eV is extrapolated to none, and the smooth cutoff's middle is 450 eV in r²SCAN, 450 eV in PBEsol and 450 eV in RPBE. The search for lower electronic states was on for these energies.", "search": "Potentials only proposed the structures. 6,977 trials, many with annealing, varied the grains' slide and the boundary's number of atoms, in repeats of up to 2 coincidence cells. Most ran on the learned potential NEP89, and the learned potential PET-MAD ranked the best. The first two searches, which were independent, ended on the same energy. r²SCAN relaxed 5 candidates, and this is the lowest that ended soundly, or the simplest within 0.003 J/m² plus 0.7% of it. The cut is the weakest that the potential found among 38 flat and wavy ones, with the two weakest compared in r²SCAN.", "lab_check": "This sort missed its lab check, of clean boundaries in metals. The median of three of our higher-energy boundaries stood for a polycrystal. The energies were measured hot, and ours are at 0 K. Works of separation are unchecked.", "our_tests": "These are of samples from all our crystals. Of 62 boundaries searched again, about three times as long and from other seeds, 4 fell by 3 to 5% in energy and no other by over 1%. In 30, grains 1.7 times as thick changed the energy by 1.3% on average (at most 6.5%), and the excess volume by 0.03 Å (10% of its mean). Relaxing 13 again, with no symmetry and the program's own tolerances and test for saddles, left 12 within 0.5%, while one grain of the other transformed. On six, VASP's r²SCAN was within 3% of our DFT code's in the work of separation, and in the energy within 4%, or 0.003 J/m² for a twin of 0.02.", "geometry": {"relation": "The upper grain is the lower one turned by 180° about the boundary's normal.", "disorientation_deg": 51.7, "lower_grain's_directions": {"x": "[11-2]", "y": "[-571]"}, "r²SCAN_lattice_constants_A": [3.305, 3.305, 3.305], "in_series": ["symmetric tilt about [11-2], at 156.9° (the tilt angle, which is 0° on (1-10))"]}, "boundary_energy_J_m2": {"r²SCAN": 1.272, "PBEsol": 1.296, "RPBE": 1.18}, "work_of_separation_J_m2": {"r²SCAN": 4.55, "PBEsol": 4.63, "RPBE": 3.89}, "agreement": "The methods agree on the sign of the boundary's energy, and span 9% of r²SCAN's value. The methods agree on the sign of the work of separation, and span 16% of r²SCAN's value.", "r²SCAN_plain_faces": {"about": "r²SCAN relaxed the perfect crystal's slab, 14 Å thick or more and in its smallest repeat, at the flat cut on this plane that the potential found weakest. Where the grains' planes differ, it's the mean of their two slabs. The work to those faces is the work of that cleaving less the boundary's energy.", "work_of_cleaving_the_perfect_crystal_J_m2": 5.84, "work_of_separation_to_those_faces_J_m2": 4.56}, "r²SCAN_form": {"about": "A bond joins atoms within 3.99 Å. An atom is disturbed if its nearest shells, of twelve or more atoms, lie, as a root mean square, over a tenth of the shortest bond from their places in either grain. A hole's radius is the distance from its middle to the nearest nucleus. Counts are for one boundary.", "excess_volume_A3_per_A2": 0.12, "repeat_in_coincidence_cells": 1, "repeat's_area_A2": 38.6, "the_boundary's_plane_is": "a mirror", "disturbed_atoms_per_nm2": 23.3, "net_bonds_missing_per_nm2": 2.6, "bonds_cut_in_separation_per_nm2": 59.6, "shortest_distances_A": {"bicrystal": {"Ta–Ta": 2.56}, "bulk": {"Ta–Ta": 2.86}}, "roomiest_hole's_radius_A": {"bicrystal": 2.14, "bulk": 1.85}}, "r²SCAN_sites": {"about": "The 11 most disturbed of the boundary's unlike sites, and then the bulk's.", "columns": ["element", "height_over_the_boundary_A", "in_each_repeat", "bonds", "shortest_bond_A", "mean_bond_A", "voronoi_volume_A3", "bader_charge_e"], "rows": [["Ta", 0.0, 1, 12, 2.62, 2.93, 17.2, -0.25], ["Ta", 0.0, 1, 16, 2.77, 3.26, 20.4, 0.04], ["Ta", 0.0, 1, 14, 2.77, 3.08, 18.7, 0.11], ["Ta", 1.28, 2, 13, 2.56, 3.02, 17.4, -0.18], ["Ta", 1.72, 2, 14, 2.81, 3.12, 19.7, 0.11], ["Ta", 1.44, 2, 14, 2.81, 3.09, 18.4, 0.01], ["Ta", 2.57, 2, 14, 2.62, 3.06, 17.5, -0.06], ["Ta", 3.26, 2, 14, 2.81, 3.08, 18.8, 0.09], ["Ta", 2.84, 2, 14, 2.82, 3.07, 18.1, -0.01], ["Ta", 3.89, 2, 14, 2.68, 3.05, 17.7, 0.01], ["Ta", 4.24, 2, 14, 2.81, 3.05, 18.0, 0.01], ["Ta", "bulk", null, 14, 2.86, 3.05, 18.0, 0.0]]}, "r²SCAN_other_forms": [{"repeat_in_coincidence_cells": 1, "boundary_energy_J_m2": 1.269, "excess_volume_A3_per_A2": 0.11}, {"repeat_in_coincidence_cells": 2, "boundary_energy_J_m2": 1.306, "excess_volume_A3_per_A2": 0.09}], "r²SCAN_structure": {"about": "The relaxed bicrystal, in Cartesian Å. One boundary lies at z = 12.27, and the other at about 0.", "cell": [[5.397, -4.77, 0.0], [2.698, 4.77, 0.0], [0.0, 0.0, 24.543]], "atoms": ["Ta 4.17 -1.03 0.00", "Ta 5.39 -3.52 0.00", "Ta 4.07 3.49 0.00", "Ta 2.67 1.32 1.28", "Ta 6.73 -0.94 1.44", "Ta 5.48 1.56 1.72", "Ta 1.31 -0.75 2.57", "Ta 5.36 -3.02 2.84", "Ta 4.08 -0.54 3.26", "Ta 2.68 1.92 3.89", "Ta 6.70 -0.34 4.24", "Ta 5.41 2.12 4.70", "Ta 1.35 -0.20 5.25", "Ta 5.37 -2.45 5.63", "Ta 4.05 0.00 6.14", "Ta 2.72 2.45 6.64", "Ta 6.75 0.20 7.02", "Ta 2.69 -2.12 7.57", "Ta 1.39 0.34 8.03", "Ta 5.41 -1.92 8.38", "Ta 4.02 0.54 9.01", "Ta 2.74 3.02 9.43", "Ta 6.78 0.75 9.70", "Ta 2.61 -1.56 10.55", "Ta 1.36 0.94 10.83", "Ta 5.42 -1.32 10.99", "Ta 3.93 1.03 12.27", "Ta 2.71 3.52 12.27", "Ta 4.02 -3.49 12.27", "Ta 5.42 -1.32 13.55", "Ta 1.36 0.94 13.71", "Ta 2.61 -1.56 13.99", "Ta 6.78 0.75 14.84", "Ta 2.74 3.02 15.11", "Ta 4.02 0.54 15.53", "Ta 5.41 -1.92 16.16", "Ta 1.39 0.34 16.51", "Ta 2.69 -2.12 16.97", "Ta 6.75 0.20 17.52", "Ta 2.72 2.45 17.90", "Ta 4.05 0.00 18.41", "Ta 5.37 -2.45 18.91", "Ta 1.35 -0.20 19.29", "Ta 5.41 2.12 19.84", "Ta 6.70 -0.34 20.30", "Ta 2.68 1.92 20.65", "Ta 4.08 -0.54 21.29", "Ta 5.36 -3.02 21.70", "Ta 1.31 -0.75 21.98", "Ta 5.48 1.56 22.83", "Ta 6.73 -0.94 23.10", "Ta 2.67 1.32 23.26"]}, "run_times": ["search for the boundary's low forms, on the learned potential NEP89 (in LAMMPS) and the learned potential PET-MAD, 2 runs: 723 to 820 s each on 16 vCPUs (Intel Xeon).", "r²SCAN relaxation of the bulk, in our DFT code (1 atoms): 16 s on 16 vCPUs (AMD EPYC).", "r²SCAN relaxation of one form of the boundary, with single points of it and of the perfect crystal, in our DFT code, 5 runs (52 to 112 atoms): 259 to 3,220 s each on 16 vCPUs (AMD EPYC, AMD EPYC 9755, Intel Xeon).", "r²SCAN single points of the bicrystal and the perfect crystal, in our DFT code (52 atoms): 1,630 s on 16 vCPUs (Intel Xeon).", "search for the weakest cut, on the learned potential PET-MAD (52 atoms): 37 s on 16 vCPUs (AMD EPYC).", "r²SCAN relaxation and single point of the cleaved cell, in our DFT code, 2 runs (52 atoms): 6,578 to 6,773 s each on 16 vCPUs (Intel Xeon).", "PBEsol relaxation of the bulk, in our DFT code (1 atoms): 15 s on 16 vCPUs (AMD EPYC).", "PBEsol single points of the bicrystal and the perfect crystal, in our DFT code (52 atoms): 20 s on one H100.", "PBEsol single point of the cleaved cell, in our DFT code (52 atoms): 25 s on one H100.", "RPBE relaxation of the bulk, in our DFT code (1 atoms): 19 s on 16 vCPUs (AMD EPYC).", "RPBE single points of the bicrystal and the perfect crystal, in our DFT code (52 atoms): 28 s on one H100.", "RPBE single point of the cleaved cell, in our DFT code (52 atoms): 23 s on one H100.", "r²SCAN single points of the bicrystal and the perfect crystal, in our DFT code, 2 runs (52 to 108 atoms): 41 to 74 s each on one H100.", "search for the perfect crystal's weakest flat cut, on the learned potential PET-MAD (30 atoms): 22 s on 8 vCPUs (AMD EPYC).", "r²SCAN relaxation and single point of the cleaved cell, in our DFT code (30 atoms): 56 s on one H100."]}